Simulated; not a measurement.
{"material": "amorphous Ti₆₁Ta₃₉ oxide", "family": "optical oxide films and glasses", "design": {"base": "Ta", "second": "Ti", "second_percent": 61, "third": null, "third_percent": 0, "fourth": null, "fourth_percent": 0}, "nominal_atomic_percent": {"O": 68.7, "Ta": 12.21, "Ti": 19.09}, "method": "One cell of this glass, which learned potentials quenched from the melt and DFT then relaxed. One cell's values scatter about the glass's. Springs kept the hot anions from pairing. So fast a quench leaves more disorder than a real glass has, and the composition may really crystallise or unmix. VASP then calculated the cells in r²SCAN+rVV10 at one k-point, without spin. A cell counts as relaxed if no force is over 0.15 eV/Å. A learned potential proposes how the ions follow a strain or a field, and directions in which it slides are pinned. That can leave one cell's modulus a fifth too high. The moduli are Voigt's averages, an upper bound. Neighbours are counted within 1.32 times the cation's usual distance to its three nearest anions, and their means are over the cations. The mean bond length averages each kind of bond's median. The formation energy is from the elements' crystals and molecules, whose runs had their own cutoff and k-meshes, with no correction. The electrons' responses are plain r²SCAN's. The spectrum is of independent electrons on a finer mesh, with the empty bands raised by HSE06's shift. Tauc's line is fitted where α is 30,000 to 200,000 per cm, and no gap is given where it ends well below the cells' lowest transitions. The index is at 633 nm, from ε∞ in a finite field, with that spectrum's dispersion.", "check_against_measurements": {"summary": "Against measurements on dense films and bulk glasses of oxides and oxynitrides, this method's mean error, and its root-mean-square error in a change, were: density 1% low and 5% (45 cases); Young's modulus 18% low and 21% (29 cases); index 1% high and 3% (34 cases); dielectric constant κ 3% low and 37% (76 cases); Tauc gap 13% low and 23% (31 cases, and 1 with no value). Over amorphous materials of all sorts, they were 1% high and 2% for 50 bond lengths, and 1% high and 13% for 53 coordination numbers. No formation energy or thermal conductivity was compared.", "properties": {"density": {"bar": "met", "least_change_taken_as_resolved": "12%"}, "Young's modulus": {"bar": "missed, with an error in a change of 21% (23% among films), against a bar of 11% and 64% for predicting no change", "least_change_taken_as_resolved": "26%"}, "refractive index": {"bar": "missed, with an error in a change of 4.1% among films, against a bar of 3.5% and 19% for predicting no change", "least_change_taken_as_resolved": "7%"}, "dielectric constant κ": {"bar": "missed, with an error in a change of 37% (45% among films), against a bar of 15% and 90% for predicting no change", "least_change_taken_as_resolved": "57%"}, "Tauc gap": {"bar": "missed, with an error in a change of 23%, against a bar of 9% and 39% for predicting no change", "least_change_taken_as_resolved": "26%"}, "mean bond length": {"bar": "missed, with an error in a change of 2.7% among films, against a bar of 2% and 22% for predicting no change", "least_change_taken_as_resolved": "4%"}, "mean coordination number": {"bar": "missed, with an error in a change of 13% (15% among films), against a bar of 10% and 69% for predicting no change", "least_change_taken_as_resolved": "17%"}}}, "atoms_in_the_cell": {"O": 68, "Ta": 12, "Ti": 19}, "density_g_per_cm3": 5.713, "youngs_modulus_gpa": 107.392, "mean_coordination": 5.613, "mean_bond_length_angstrom": 1.937, "formation_energy_ev_per_atom": -3.155, "bulk_modulus_gpa": 90.071, "shear_modulus_gpa": 41.264, "failures": [], "structure_from_the_learned_potential": {"cubic_cell_side_angstrom": 10.686, "positions_angstrom": {"O": [[6.813, 6.452, 2.568], [1.089, 3.574, 2.72], [8.569, 0.019, 4.258], [7.299, 7.891, 7.783], [5.42, 1.01, 8.535], [9.095, 8.633, 9.769], [1.928, 1.346, 4.57], [7.281, 10.371, 9.509], [4.906, 4.798, 7.198], [4.217, 2.256, 4.03], [6.42, 2.838, 7.417], [8.41, 4.648, 3.524], [4.385, 6.988, 3.415], [3.206, 4.694, 2.899], [0.97, 8.951, 9.094], [6.215, 7.11, 5.589], [0.148, 9.392, 4.114], [5.401, 3.572, 9.776], [1.037, 9.394, 1.272], [1.919, 7.09, 2.764], [5.182, 0.809, 0.512], [7.384, 5.329, 8.7], [1.635, 4.334, 0.061], [10.468, 5.488, 2.353], [7.889, 2.582, 9.846], [10.608, 0.569, 6.114], [8.82, 2.413, 7.087], [1.019, 6.916, 5.122], [1.354, 6.034, 7.512], [3.435, 2.316, 9.561], [5.752, 5.995, 0.312], [2.93, 9.031, 4.345], [4.063, 9.245, 9.126], [8.292, 5.191, 0.643], [7.619, 10.672, 7.045], [9.73, 8.601, 6.769], [9.153, 2.827, 1.54], [0.775, 6.762, 0.391], [9.468, 0.651, 8.868], [0.489, 1.875, 10.635], [3.495, 6.012, 0.947], [5.651, 4.767, 4.007], [9.1, 7.943, 1.357], [9.744, 2.485, 4.407], [8.737, 0.065, 0.895], [8.773, 7.146, 4.139], [3.752, 8.544, 1.045], [2.085, 4.032, 5.378], [0.347, 3.313, 8.123], [2.505, 0.096, 10.422], [2.915, 10.658, 2.575], [6.598, 1.46, 2.588], [7.041, 2.567, 4.873], [0.231, 0.949, 2.521], [7.481, 5.05, 6.05], [10.001, 4.629, 5.898], [3.496, 6.887, 6.248], [2.842, 6.873, 9.379], [1.519, 1.095, 8.282], [5.051, 6.855, 8.528], [3.908, 1.789, 6.522], [6.94, 9.342, 2.262], [5.273, 10.535, 4.658], [2.881, 10.107, 6.723], [2.797, 4.042, 8.056], [2.949, 2.291, 1.425], [5.452, 3.674, 1.71], [6.105, 8.6, 10.573]], "Ta": [[4.377, 7.354, 10.349], [4.93, 5.615, 2.241], [4.554, 2.884, 7.907], [3.438, 0.379, 5.191], [6.32, 6.175, 7.295], [1.761, 0.788, 1.344], [10.228, 7.959, 5.061], [8.43, 9.272, 8.032], [6.837, 10.636, 3.566], [9.267, 1.634, 0.096], [2.332, 10.08, 8.641], [8.724, 6.23, 2.105]], "Ti": [[0.121, 8.284, 0.058], [2.526, 8.807, 2.319], [2.514, 3.189, 3.896], [10.349, 0.588, 4.259], [1.7, 5.396, 1.68], [6.911, 4.592, 10.202], [7.046, 6.002, 4.477], [1.718, 3.109, 9.483], [10.502, 1.5, 7.602], [9.924, 3.615, 2.956], [5.848, 2.919, 3.6], [8.515, 3.45, 5.654], [5.421, 10.36, 9.81], [7.771, 9.166, 0.524], [0.884, 4.539, 6.731], [4.535, 2.475, 0.482], [2.917, 7.249, 4.596], [7.351, 1.472, 8.155], [3.21, 5.968, 7.82]]}}, "structure_relaxed_by_dft": {"cubic_cell_side_angstrom": 10.661, "positions_angstrom": {"O": [[6.816, 6.423, 2.546], [1.094, 3.555, 2.724], [8.58, 10.65, 4.256], [7.252, 7.882, 7.749], [5.398, 1.025, 8.521], [9.047, 8.603, 9.741], [1.881, 1.358, 4.55], [7.258, 10.352, 9.507], [4.875, 4.787, 7.162], [4.198, 2.225, 4.003], [6.41, 2.847, 7.375], [8.394, 4.615, 3.515], [4.397, 6.96, 3.417], [3.213, 4.669, 2.89], [0.952, 8.953, 9.066], [6.193, 7.102, 5.555], [0.201, 9.376, 4.086], [5.389, 3.57, 9.747], [1.016, 9.39, 1.256], [1.929, 7.064, 2.778], [5.181, 0.805, 0.523], [7.377, 5.322, 8.66], [1.626, 4.322, 0.086], [10.453, 5.456, 2.372], [7.869, 2.577, 9.805], [10.582, 0.536, 6.122], [8.809, 2.406, 7.083], [1.029, 6.903, 5.131], [1.324, 6.033, 7.516], [3.42, 2.319, 9.541], [5.747, 5.973, 0.313], [2.928, 9.004, 4.352], [4.056, 9.221, 9.077], [8.297, 5.187, 0.614], [7.59, 0.002, 7.029], [9.707, 8.574, 6.746], [9.112, 2.819, 1.535], [0.766, 6.76, 0.415], [9.453, 0.631, 8.861], [0.489, 1.872, 10.62], [3.49, 5.995, 0.943], [5.659, 4.739, 3.993], [9.088, 7.933, 1.358], [9.72, 2.466, 4.418], [8.743, 0.046, 0.904], [8.768, 7.119, 4.112], [3.713, 8.541, 1.042], [2.084, 4.052, 5.376], [0.327, 3.319, 8.117], [2.507, 0.099, 10.396], [2.9, 10.634, 2.606], [6.608, 1.449, 2.574], [7.026, 2.523, 4.862], [0.218, 0.97, 2.502], [7.456, 5.045, 6.03], [9.967, 4.62, 5.877], [3.5, 6.89, 6.254], [2.811, 6.894, 9.355], [1.525, 1.134, 8.279], [5.037, 6.807, 8.535], [3.889, 1.793, 6.486], [6.919, 9.315, 2.26], [5.268, 10.502, 4.657], [2.853, 10.106, 6.689], [2.773, 4.04, 8.042], [2.954, 2.292, 1.425], [5.458, 3.659, 1.702], [6.069, 8.573, 10.541]], "Ta": [[4.363, 7.337, 10.334], [4.937, 5.592, 2.231], [4.529, 2.877, 7.869], [3.42, 0.359, 5.122], [6.295, 6.164, 7.265], [1.761, 0.804, 1.343], [10.219, 7.95, 5.038], [8.408, 9.254, 8.002], [6.842, 10.606, 3.576], [9.241, 1.623, 0.093], [2.328, 10.068, 8.61], [8.728, 6.215, 2.088]], "Ti": [[0.105, 8.27, 0.041], [2.483, 8.784, 2.311], [2.499, 3.183, 3.899], [10.362, 0.587, 4.253], [1.704, 5.359, 1.684], [6.912, 4.583, 10.164], [7.041, 6.002, 4.454], [1.707, 3.102, 9.455], [10.477, 1.489, 7.589], [9.895, 3.584, 2.958], [5.839, 2.894, 3.587], [8.483, 3.441, 5.654], [5.4, 10.33, 9.792], [7.746, 9.149, 0.532], [0.871, 4.538, 6.724], [4.542, 2.475, 0.471], [2.929, 7.222, 4.589], [7.316, 1.488, 8.139], [3.188, 5.967, 7.813]]}}, "run_times": ["melt and quench on the learned potential PET-MAD-S 1.6 (99 atoms): 8,583 s on 4 vCPUs (AMD EPYC).", "r²SCAN+rVV10 relaxation in VASP, 6 runs (99 atoms): 560 to 6,851 s each on 16 vCPUs (AMD EPYC, Intel Xeon).", "r²SCAN response to a field in VASP, 4 runs (99 atoms): 986 to 2,156 s each on 16 vCPUs (AMD EPYC, Intel Xeon).", "r²SCAN+rVV10 force constants in VASP, 4 runs (99 atoms): 623 to 2,097 s each on 16 vCPUs (AMD EPYC, Intel Xeon).", "r²SCAN+rVV10 elastic constants in VASP, 6 runs (99 atoms): 1,019 to 1,983 s each on 16 vCPUs (AMD EPYC, Intel Xeon).", "HSE06 levels in VASP, 4 runs (99 atoms): 167 to 314 s each on 16 vCPUs (AMD EPYC, Intel Xeon).", "r²SCAN optical spectrum in VASP, 4 runs (99 atoms): 565 to 1,116 s each on 16 vCPUs (AMD EPYC, Intel Xeon).", "melt and quench on the learned potential PET-MAD-S 1.6 (with VASP's single points, to correct its pressure), 5 runs (99 atoms): 10,974 to 11,655 s each on 4 vCPUs (AMD EPYC)."]}